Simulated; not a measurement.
{"step": "cyclo[C(CH2)CCHCHCH]* → cyclo[C(CH)CCHCHCH]* + H*", "face": "Pt(111)", "about": "Part of a network of reactions for the thermal atomic layer deposition of Pt on itself. The slab was cut from the crystal at rev-vdW-DF2's lattice (a = 3.954 Å), and is 6.8 Å thick, with its lowest 50% of atoms held. In rev-vdW-DF2's tests of this slab with Cl, CO and an adatom, a finer k-mesh than the energies' moved an energy of adsorption by up to 0.02 eV (1.5%), a wider cell (where the site was the same) by 0.03 eV (1.7%), and more held layers by 0.04 eV (2.7%), where the percentages are of those energies' mean size.", "method": "Plane-wave PAW DFT in our DFT code. rev-vdW-DF2 made the structures and vibrations, from starts that learned potentials proposed, and r²SCAN+rVV10, optB88-vdW and RPBE are single points on those structures. optB88-vdW is close kin to rev-vdW-DF2, so their agreement shows little, and RPBE has no dispersion, so it binds large fragments too weakly. A star marks what is adsorbed. Each fragment is alone in its cell on a clean face, where a film that grows is crowded and rough. Energies are electronic, with no zero-point energy unless they say so. The slab is Pt76, with its lowest 38 atoms held, in a cell of 1.29 nm² by 25 Å, with a dipole correction. Its k-mesh is 2×2 shifted for structures and 3×3 shifted for energies, which are extrapolated from a Gaussian smearing of 0.2 eV. Each energy had a search for lower electronic states. rev-vdW-DF2's also tested for a magnet, and the other methods have spin only where it found one. Wavenumbers are with the slab held still, so by the reduced mass the stretch of a bond to one of its atoms is too low, by up to about half where that atom is much the lighter. Reactants and products are each at their lowest found, and apart, from runs that aren't among those timed here. Atoms count as bonded within 1.22 times the sum of their covalent radii plus 0.1 Å, and hollows of different stacking aren't told apart.", "search": "The learned potential PET-MAD began 18 scans and 40 guesses with the bonds half made, and refined the lowest, which it also tried at 24 other places. Another learned potential climbed from 32 copies of the lowest tops. DFT tried 2 of the lowest paths, and a lower one may exist. Moves between sites and conformers are taken to be faster than the step. One calculator jumped between all these structures, which is the likely cause of any warning on its trajectory's energy.", "known_errors": ["Against 15 barriers of small molecules on Ru, Rh, Ir and NiAl, derived from measurements (three are those of functionals that match molecular beams, one of them RPBE), the mean absolute error was 0.41 eV (46% of the mean size) in rev-vdW-DF2, 0.50 (55%) in r²SCAN+rVV10, 0.35 (39%) in optB88-vdW and 0.16 (18%) in RPBE. On average rev-vdW-DF2 put the 7 from the gas 0.56 eV (77%) too low, the 5 splittings on the surface 0.29 eV (31%) too low and the 3 recombinations 0.28 eV (22%) too high. In rev-vdW-DF2, 29 differences between them of over 0.2 eV (0.87 on average) were 58% off, and 86% had the right sign. So rev-vdW-DF2 missed our pass mark (0.2 eV and 25%, with differences under 50% off and 85% right in sign). RPBE met it. Trends between faces are barely tested. No measured case had a halogen, a precursor or a large ligand, or was on Mo or a silicide.", "A random 162 steps were searched again on PET-MAD alone, about three times as hard and from another seed. In rev-vdW-DF2 its top was over 0.1 eV lower (about 14% of a typical barrier) in 24, and that much higher in 11. Only 10 of the lower ones were converged saddles that lead to the products, and those were at most 0.5 eV lower.", "As a test of the program alone, VASP made r²SCAN+rVV10 single points on the same structures for 1099 steps of smaller fragments without spin. Its barriers differed from our DFT code's by a mean 0.004 eV (0.6% of their mean size), and by at most 0.03."], "outcome": "The top is a saddle that was converged on DFT's forces, with a negative curvature along its mode. DFT relaxations from its two sides gave the structures before and after it. Those could stop at 0.05 eV/Å, so either may be a shelf and no true minimum.", "top_above_the_reactants_eV": {"rev-vdW-DF2": 0.97, "r²SCAN+rVV10": 1.0, "optB88-vdW": 0.98, "RPBE": 0.88, "range": "0.12 eV, 13% of their mean size (0.03 eV without RPBE)"}, "reaction_energy_eV": {"rev-vdW-DF2": 0.31, "r²SCAN+rVV10": 0.28, "optB88-vdW": 0.33, "RPBE": 0.2, "range": "0.13 eV, 46% of their mean size (0.05 eV without RPBE)", "signs": "agree"}, "rates": {"about": "By transition-state theory, at kT/h over the highest in free energy of the top and the two sides, with no tunnelling, diffusion or count of equivalent paths. Where two fragments meet, a constant is per site, and is to be multiplied by both coverages. The adsorbate's atoms vibrate harmonically on a rigid slab, with imaginary modes and those under 50 cm⁻¹ raised to that, which understates the entropy of what is loosely bound.", "°C": [200, 300, 400], "forward": {"rev-vdW-DF2_zero_point_change_to_the_top_eV": -0.15, "rev-vdW-DF2_prefactor_over_the_top_at_300_°C_per_s": "2.5e+13", "log10_rate_constant_per_s": {"rev-vdW-DF2": [4.6, 6.2, 7.4], "r²SCAN+rVV10": [4.3, 5.9, 7.1], "optB88-vdW": [4.4, 6.1, 7.2], "RPBE": [5.6, 7.0, 8.0], "range": [1.3, 1.1, 0.9], "range_without_RPBE": [0.3, 0.3, 0.3]}}, "backward": {"rev-vdW-DF2_zero_point_change_to_the_top_eV": 0.03, "rev-vdW-DF2_prefactor_over_the_top_at_300_°C_per_s": "9.1e+12", "log10_rate_constant_per_s": {"rev-vdW-DF2": [5.6, 6.9, 7.8], "r²SCAN+rVV10": [5.0, 6.5, 7.4], "optB88-vdW": [5.6, 6.9, 7.9], "RPBE": [5.5, 6.8, 7.8], "range": [0.6, 0.4, 0.5], "range_without_RPBE": [0.6, 0.4, 0.5]}}}, "in_rev-vdW-DF2": {"apart": {"cyclo[C(CH2)CCHCHCH]*": "C to 1 Pt (×5); C to 2 Pt", "cyclo[C(CH)CCHCHCH]*": "C to 2 Pt (×2); C to 1 Pt (×2)", "H*": "H to 3 Pt"}, "along_the_path": {"before": {"eV_against_the_top_on_the_structures_mesh": -0.46, "parting_C1–H2_Å": 1.1, "bonded": "C to 1 Pt (×3); C to 2 Pt"}, "top": {"eV_against_the_top_on_the_structures_mesh": 0.0, "parting_C1–H2_Å": 1.54, "bonded": "C to 2 Pt (×2); H to 1 Pt; C to 1 Pt (×2)"}, "after": {"eV_against_the_top_on_the_structures_mesh": -0.48, "parting_C1–H2_Å": 2.86, "bonded": "C to 2 Pt (×2); H to 2 Pt; C to 1 Pt (×2)"}}, "at_the_top": {"bonds_to_the_slab_Å": {"C1–Pt(s)": [2.15, 2.15], "H2–Pt(s)": [1.62], "C4–Pt(s)": [2.19], "C5–Pt(s)": [1.98, 2.31], "C6–Pt(s)": [2.16]}, "own_bonds_Å": {"C1–C4": 1.48, "C4–C5": 1.47, "C5–C6": 1.48, "C6–C8": 1.47, "C4–C10": 1.47, "C8–C10": 1.37}, "bader_charge_e": -0.09, "bader_charges_e": {"C1": -0.15, "C4": -0.06, "C5": -0.14, "C6": -0.06, "C8": -0.02, "C10": -0.02}, "work_function_eV": {"clean": 5.95, "with_it": 5.06}, "d_band_centre_of_the_bonded_atoms_when_clean_eV": -2.18, "largest_move_of_a_slab_atom_Å": 0.26, "wavenumbers_cm-1": "766i 121 150 242 265 283 372 400 517 557 589 616 647 733 784 811 886 897 926 994 1045 1067 1083 1207 1216 1255 1334 1466 1967 2972 3033 3113 3132", "structure_Å": "C1 0.00 0.00 1.66; H2 1.53 0.08 1.76; H3 -0.11 0.70 2.50; C4 -0.36 -1.40 1.94; C5 0.40 -2.58 1.50; C6 -0.22 -3.77 2.11; H7 0.42 -4.56 2.51; C8 -1.31 -3.26 2.95; H9 -1.96 -3.89 3.56; C10 -1.38 -1.90 2.88; H11 -2.10 -1.25 3.38; Pt(s) 1.52 0.09 0.14; Pt(s) -1.17 1.02 0.17; Pt(s) -1.03 -1.75 -0.11; Pt(s) 1.79 -2.73 0.09; Pt(s) -0.63 -4.55 0.14"}}, "run_times": ["a search for a fragment's poses with the learned potential PET-MAD (87 atoms): 607 s on 16 vCPUs (AMD EPYC).", "a search for a step's saddles with the learned potential PET-MAD (87 atoms): 834 s on 16 vCPUs (Intel Xeon).", "rev-vdW-DF2 search for a saddle and its ends in our DFT code, with the learned potential PET-MAD choosing the steps (87 atoms): 2,067 s on 16 vCPUs (Intel Xeon).", "rev-vdW-DF2 relaxation of a slab in our DFT code (76 atoms): 85 s on 16 vCPUs (Intel Xeon).", "rev-vdW-DF2 single point on a slab in our DFT code, with a search for lower electronic states, 3 runs (76 to 87 atoms): 26 to 594 s each on 16 vCPUs (AMD EPYC).", "r²SCAN+rVV10 single point on a slab in our DFT code, with a search for lower electronic states, 2 runs (76 to 87 atoms): 201 to 265 s each on 16 vCPUs (AMD EPYC).", "optB88-vdW single point on a slab in our DFT code, with a search for lower electronic states, 2 runs (76 to 87 atoms): 106 to 301 s each on 16 vCPUs (AMD EPYC, Intel Xeon).", "RPBE single point on a slab in our DFT code, with a search for lower electronic states, 2 runs (76 to 87 atoms): 88 to 164 s each on 16 vCPUs (Intel Xeon).", "searches for saddles and their ends with a learned potential, and not DFT (87 atoms): 14 s on one shared H100.", "rev-vdW-DF2 force constants of an adsorbate by finite differences in our DFT code, 2 runs (87 atoms): 1,321 to 2,087 s each on 16 vCPUs (Intel Xeon)."]}